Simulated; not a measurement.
{"formula": "VIr2Zn2", "space_group": "Cmmm", "property": "magnetocrystalline anisotropy and orbital moments", "method": {"name": "r²SCAN with spin–orbit coupling, in the projected form, by second variation, summed by tetrahedra", "program": "dft", "known_error": "On 20 ferromagnetic metals in our tests, given their measured structures and orders, it had the measured easy direction for 16 and the anisotropy constant within a factor of two for 10, but another order can reverse its sign. r²SCAN has no unique form for spins that can tilt. On 60 random magnets with small cells, in the DFT code but with smearing, older PAW data and coarser k-meshes, the spin–orbit part in its multicollinear form, which we trust less, differed from the projected form's by a median of 21%, and had the other sign for 6. In the projected form, second variation came within 10% of self-consistent runs for 56 of the 58 of those that had both."}, "notes": ["With so heavy an element, second variation can be a third off a self-consistent result.", "The anisotropy is for 0 K, and includes the dipolar energy. We haven't tested the orbital moments against measurements.", "The remaining notes are on the crystal's structure and ground state.", "r²SCAN can give a metal moments that are too large, or that the real one lacks, and can choose the wrong order."], "caution": "The crystal's structure or ground state is in some doubt; see the notes after the results.", "values": {"anisotropy_constant_MJ_per_m3": 1.05, "anisotropy_energy_meV_per_magnetic_atom": 0.47, "easy_axis": "b", "hard_axis": "a", "direction_is_clear_of_the_k_point_error": true, "orbital_moments_μB": {"spins along b": {"V": 0.054, "Ir": 0.002}, "spins along c": {"V": 0.026, "Ir": 0.018}}}, "structure": {"cell": {"a": 2.799, "b": 18.086, "c": 2.842}, "sites": [["V", "2a", 0, 0, 0], ["Ir", "4j", 0, 0.4082, 0.5], ["Zn", "4i", 0, 0.1886, 0]], "relaxed_in": "r²SCAN", "starting_structure": "a calculated one from the Alexandria database"}, "ground_state": {"method": "r²SCAN", "program": "dft", "energy_above_hull_meV_per_atom": 65, "magnetic_order": "antiferromagnetic", "kind_of_order_is_decided_in_this_method": false}, "notes_on_the_results": {"notes": ["In the calculated order, spins are parallel out to 8.97 Å, and opposed in all of the V–V pairs at 9.15 Å and in all at 9.58 Å. The real crystal's pattern can be another.", "Spin–orbit coupling is added to the collinear state by second variation. In r²SCAN the spin moments within atomic spheres are V ±0.63, Ir ±0.03 μB.", "The easiest direction is b. Spins along c cost 0.47 meV per magnetic atom more, and along a, the hardest, 0.49. The barrier between the first two is K = 1.05 MJ/m³, to within about 0.07 from the k-points and how they are summed.", "In meV per magnetic atom, the energy along c less that along b is made of +0.48 from spin–orbit coupling in second variation with smearing, +0.00 from removing the smearing and −0.01 from the dipolar fields between the atoms (without a sample's shape). Half the change in each element's spin–orbit energy is V −0.05, Ir +0.52, Zn +0.00. That splits what two elements cause together equally between them, and would add up to the first part if second order were exact.", "Orbital moments are means over a site's atoms, projected on orthogonalised (Löwdin) atomic orbitals, in second variation, and positive where parallel to the atom's spin.", "The dipolar part is summed over the spin density of the run without spin–orbit coupling. It leaves out each atom's field on itself, taking an atom to be all the points that lie nearest to it.", "In its projected form, r²SCAN sees the spin density only along the direction that is being tested, so a tilt of the spins away from that direction has no exchange field.", "The finest k-mesh has 7,722 points. The directions' energies are summed on it by tetrahedra, which have no smearing but converge more slowly with the k-mesh. The density, the spin and orbital moments and the elements' shares have a Gaussian smearing of 0.1 eV. The PAW data and the cutoff, of 627 eV, are the defaults of the DFT code.", "The remaining notes are on the crystal's structure and ground state.", "The magnetic order is undecided, since the lowest states are too close to rank with confidence."]}, "run_times": {"this_property": ["r²SCAN single point (10 atoms, 286 k-points, spin-polarised): 35 s on 8 vCPUs (Intel Xeon).", "NumPy and SciPy, dipolar sum over the spin density: 9 s on 8 vCPUs (Intel Xeon).", "r²SCAN single point with force-theorem magnetic anisotropy, continued from the converged state, 3 runs (10 atoms, 286 k-points, spin-polarised): from 2.3 min to 19 min (7,722-point k-mesh for the non-self-consistent bands) on 8 vCPUs (Intel Xeon), summing to 31 min.", "Together these used 4.2 vCPU-hours."]}}